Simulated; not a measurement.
{"formula": "RhPdSb", "space_group": "P4/nmm", "property": "relaxed structure and formation energy", "method": {"name": "r²SCAN", "program": "dft", "known_error": "On compounds other than oxides and halides in our tests, it missed measured formation enthalpies by 0.06 eV per atom and volumes by 1.6% on average. Its competing phases and elements may have used any of our builds. Put on one zero, their energies agreed within 0.13 meV per atom in nine of ten, but about one magnetic run in fifty ended in another state."}, "notes": ["A learned potential took the relaxation's first steps, and DFT finished it. No distortion of lower symmetry was looked for, except any that an order of spins or orbitals brings, so the crystal may be unstable against one.", "The values with spin–orbit coupling rest on a further run, with no atom moved. All the others leave it out.", "The hull is built from a list of measured and predicted phases of these elements, in the same method. Most of those were relaxed by a learned potential and then loosely by DFT, which in a few left the potential's cell as it was.", "In our tests the cohesive energies of 22 transition metals missed by 0.4 eV per atom on average, and a compound carries its elements' errors in proportion.", "The states at the Fermi level are averaged over about 0.1 eV.", "The formation energy is relative to fcc Rh, fcc Pd (ferromagnetic in r²SCAN, unlike the real metal; the moments lower that metal by about 10 meV per Pd atom) and rhombohedral Sb.", "Our list of phases has no other structure of this formula, so none was compared."], "caution": "Some of these results are doubtful; see the notes after them.", "values": {"formation_energy_eV_per_atom": -0.461, "energy_above_hull_meV_per_atom": 0, "cohesive_energy_eV_per_atom": 4.49, "band_gap_eV": 0.0, "states_at_fermi_level_per_eV_per_atom": 0.16, "unenhanced_sommerfeld_coefficient_mJ_per_K2_per_mol_of_atoms": 0.38, "density_g_per_cm3": 10.43, "volume_Å3_per_atom": 17.57, "magnetic_order": "none", "formation_energy_with_spin_orbit_eV_per_atom": -0.452, "band_gap_with_spin_orbit_eV": 0.0, "states_at_fermi_level_with_spin_orbit_per_eV_per_atom": 0.17, "dimensions_of_bonding": 3, "is_polar": false, "nearest_neighbours_Å": {"Pd–Sb": 2.6, "Rh–Sb": 2.61}, "neighbours": {"Rh": "4 Sb at 2.61 Å, 4 Rh at 2.85 Å and 4 Pd at 3.01 Å [cuboctahedron]", "Pd": "5 Sb (1 at 2.60 and 4 at 2.91 Å) and 4 Rh at 3.01 Å", "Sb": "5 Pd (1 at 2.60 and 4 at 2.91 Å) and 4 Rh at 2.61 Å"}, "shortest_distances_of_other_pairs_Å": {"Pd–Pd": 3.49}, "lowest_mixture_of_other_formulas": [{"formula": "Rh3Sb2", "space_group": "Cmcm", "share_of_atoms": 0.542, "formation_energy_eV_per_atom": -0.449, "structure_is_from": "our own calculations"}, {"formula": "Pd20Sb7", "space_group": "R-3", "share_of_atoms": 0.45, "formation_energy_eV_per_atom": -0.439, "structure_is_from": "the Materials Project"}, {"formula": "Rh", "share_of_atoms": 0.008}], "energy_above_that_mixture_meV_per_atom": -20}, "structure": {"origin_choice": 2, "cell": {"a": 4.029, "c": 6.494}, "sites": [["Rh", "2a", 0.75, 0.25, 0], ["Pd", "2c", 0.25, 0.25, 0.3447], ["Sb", "2c", 0.25, 0.25, 0.7449]], "relaxed_in": "r²SCAN", "before_relaxation": {"source": "a calculated one from the Open Quantum Materials Database", "space_group": "P4/nmm", "origin_choice": 2, "cell": {"a": 4.052, "c": 6.541}, "sites": [["Rh", "2a", 0.75, 0.25, 0], ["Pd", "2c", 0.25, 0.25, 0.3452], ["Sb", "2c", 0.25, 0.25, 0.7443]]}}, "notes_on_the_results": {"notes": ["In a separate calculation of its elastic constants at 0 K, a strain lowered the structure's energy, so it came out mechanically unstable. These values are for it undistorted.", "The relaxed crystal is itself among the listed phases, one from OQMD.", "No lower state came from starting with parallel spins.", "Its electrons could fill whole bands, but these overlap the next by at least 1.69 eV."]}, "run_times": {"relaxation_and_ground_state": ["The learned potential PET-MAD, first guess at the structure, which DFT may not use (6 atoms): 10 s on 4 vCPUs (AMD EPYC).", "r²SCAN single point, 5 runs (6 atoms): from 5 s to 25 s (both of those: 294 k-points, spin-polarised, light settings) on 4 vCPUs, summing to 67 s.", "r²SCAN relaxation (6 atoms, 384 k-points, 5 steps): 7 s on 4 vCPUs (AMD EPYC 9R45).", "r²SCAN single point with band energies (6 atoms, 392 k-points, bands at 193 k-points): 8 s on 4 vCPUs (Intel Xeon 6975P-C).", "r²SCAN single point with density of states (6 atoms, 245 k-points, 1,960-point k-mesh for the density of states): 10 s on 4 vCPUs (Intel Xeon Platinum 8375C).", "r²SCAN+SOC single point with density of states (6 atoms, 245 k-points, 1,960-point k-mesh for the density of states): 33 s on 4 vCPUs (AMD EPYC 9R45).", "Together these used 9.0 vCPU-minutes."]}}